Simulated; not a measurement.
{"formula": "Zr2NiAl", "space_group": "P-1", "property": "relaxed structure and formation energy", "method": {"name": "r²SCAN", "program": "dft", "known_error": "On alloys and other crystals with few anions or none in our tests, it missed measured formation enthalpies by 0.05 eV per atom and volumes by 1.5% on average. Its competing phases and elements may have used any of our builds. Put on one zero, their energies agreed within 0.13 meV per atom in nine of ten, but about one magnetic run in fifty ended in another state."}, "notes": ["A learned potential took the relaxation's first steps, and DFT finished it. No distortion of lower symmetry was looked for, except any that an order of spins or orbitals brings, so the crystal may be unstable against one.", "The hull is built from a list of measured and predicted phases of these elements, in the same method. Most of those were relaxed by a learned potential and then loosely by DFT, which in a few left the potential's cell as it was.", "In our tests the cohesive energies of 22 transition metals missed by 0.4 eV per atom on average, and a compound carries its elements' errors in proportion.", "The states at the Fermi level are averaged over about 0.1 eV.", "A label such as Zr1 counts that element's sites, in the structure's order.", "The formation energy is relative to ω-Zr (lower in r²SCAN than its usual form), ferromagnetic fcc Ni and fcc Al.", "Our list of phases has no other structure of this formula, so none was compared."], "structure": {"cell": {"a": 5.036, "b": 5.514, "c": 5.564, "alpha": 106.09, "beta": 91.28, "gamma": 104.34}, "sites": [["Zr", "2i", 0.1509, 0.1232, 0.2696], ["Zr", "2i", 0.251, 0.5229, 0.8566], ["Ni", "2i", 0.3792, 0.0502, 0.8235], ["Al", "2i", 0.308, 0.7086, 0.412]], "relaxed_in": "r²SCAN", "before_relaxation": {"source": "a calculated one from the Alexandria database", "space_group": "P-1", "cell": {"a": 5.057, "b": 5.531, "c": 5.573, "alpha": 105.89, "beta": 91.48, "gamma": 103.65}, "sites": [["Zr", "2i", 0.1526, 0.1237, 0.27], ["Zr", "2i", 0.2494, 0.5234, 0.8575], ["Ni", "2i", 0.3796, 0.0506, 0.821], ["Al", "2i", 0.3058, 0.7038, 0.4107]]}}, "values": {"formation_energy_eV_per_atom": -0.466, "energy_above_hull_meV_per_atom": 56, "cohesive_energy_eV_per_atom": 5.37, "band_gap_eV": 0.0, "states_at_fermi_level_per_eV_per_atom": 0.72, "unenhanced_sommerfeld_coefficient_mJ_per_K2_per_mol_of_atoms": 1.69, "density_g_per_cm3": 6.22, "volume_Å3_per_atom": 17.89, "magnetic_order": "none", "dimensions_of_bonding": 3, "is_polar": false, "nearest_neighbours_Å": {"Ni–Al": 2.45, "Zr–Ni": 2.59}, "neighbours": {"Zr1": "3 Ni (1 at 2.59, 1 at 2.73 and 1 at 2.77 Å), 4 Al at 2.89 to 3.11 Å and 8 Zr at 3.11 to 3.63 Å [1 more Ni at 3.43 Å]", "Zr2": "3 Ni (1 at 2.74, 1 at 2.80 and 1 at 2.88 Å), 4 Al (1 at 2.92, 2 at 2.96 and 1 at 3.05 Å) and 8 Zr at 3.01 to 3.63 Å", "Ni": "2 Al at 2.45 and 2.48 Å, 1 Ni at 2.54 Å and 6 Zr at 2.59 to 2.88 Å", "Al": "2 Ni at 2.45 and 2.48 Å (100° apart) and 8 Zr at 2.89 to 3.11 Å"}, "shortest_distances_of_other_pairs_Å": {"Al–Al": 3.18}, "lowest_mixture_of_other_formulas": [{"formula": "Zr4Al3", "space_group": "P6/mmm", "share_of_atoms": 0.438, "formation_energy_eV_per_atom": -0.512, "structure_is_from": "the Materials Project"}, {"formula": "ZrNi", "space_group": "Cmcm", "share_of_atoms": 0.375, "formation_energy_eV_per_atom": -0.456, "structure_is_from": "the Materials Project"}, {"formula": "ZrNiAl", "space_group": "P-62m", "share_of_atoms": 0.188, "formation_energy_eV_per_atom": -0.677, "structure_is_from": "the Materials Project"}], "energy_above_that_mixture_meV_per_atom": 56}, "notes_on_the_results": {"notes": ["No lower state came from starting with parallel or opposed spins."]}, "run_times": {"relaxation_and_ground_state": ["The learned potential PET-OMat, first guess at the structure, which DFT may not use (8 atoms): 9 s on 4 vCPUs (AMD EPYC).", "r²SCAN single point, 4 runs (8 atoms): from 14 s (245 k-points, light settings) to 21 s (72 k-points, spin-polarised) on 4 vCPUs (AMD EPYC), summing to 64 s.", "r²SCAN single point, 11 runs: from 7 s (8 atoms, 288 k-points, light settings) to 65 s (16 atoms, 144 k-points, spin-polarised, light settings) on 16 vCPUs (AMD EPYC), summing to 4.0 min.", "r²SCAN relaxation (8 atoms, 280 k-points, 7 steps): 17 s on 16 vCPUs (AMD EPYC).", "r²SCAN single point with band energies (8 atoms, 336 k-points, bands at 790 k-points): 19 s on 16 vCPUs (AMD EPYC).", "Together these used 78 vCPU-minutes."]}}